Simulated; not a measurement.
{"formula": "Rb3TaF8", "space_group": "P6_3mc", "property": "relaxed structure and formation energy", "method": {"name": "r²SCAN", "program": "dft", "known_error": "On oxides and halides in our tests, it missed measured formation enthalpies by 0.07 eV per atom and volumes by 1% on average. Its competing phases and elements may have used any of our builds. Put on one zero, their energies agreed within 0.13 meV per atom in nine of ten, but about one magnetic run in fifty ended in another state."}, "notes": ["A learned potential took the relaxation's first steps, and DFT finished it. No distortion of lower symmetry was looked for, except any that an order of spins or orbitals brings, so the crystal may be unstable against one.", "The values with spin–orbit coupling rest on a further run, with no atom moved. All the others leave it out.", "The hull is built from a list of measured and predicted phases of these elements, in the same method. Most of those were relaxed by a learned potential and then loosely by DFT, which in a few left the potential's cell as it was.", "In our tests the cohesive energies of 22 transition metals missed by 0.4 eV per atom on average, and a compound carries its elements' errors in proportion.", "A label such as F1 counts that element's sites, in the structure's order.", "The formation energy is relative to bcc Rb, bcc Ta and F₂ molecules.", "The gap of a halide in r²SCAN is typically 25 to 35% too narrow, by our tests."], "caution": "Some of these results are doubtful; see the notes after them.", "values": {"formation_energy_eV_per_atom": -3.382, "energy_above_hull_meV_per_atom": 0, "cohesive_energy_eV_per_atom": 4.82, "band_gap_eV": 4.51, "gap_is_direct": true, "least_direct_gap_eV": 4.51, "density_g_per_cm3": 4.72, "volume_Å3_per_atom": 17.27, "magnetic_order": "none", "formation_energy_with_spin_orbit_eV_per_atom": -3.38, "band_gap_with_spin_orbit_eV": 4.43, "least_direct_gap_with_spin_orbit_eV": 4.43, "dimensions_of_bonding": 3, "is_polar": true, "nearest_neighbours_Å": {"Ta–F": 1.95, "Rb–F": 2.79}, "neighbours": {"Rb": "10 F (8 at 2.79 to 3.01 and 2 at 3.38 Å) [1 more F at 3.81 Å]", "Ta": "7 F (3 at 1.95 and 4 at 1.97 Å)", "F1": "6 Rb (3 at 2.82 and 3 at 2.85 Å)", "F2": "1 Ta at 1.97 Å and 3 Rb at 2.94 Å", "F3": "1 Ta at 1.95 Å and 3 Rb (2 at 2.79 and 1 at 2.90 Å)", "F4": "1 Ta at 1.97 Å and 4 Rb (2 at 3.01 and 2 at 3.38 Å)"}, "lowest_mixture_of_other_formulas": [{"formula": "Rb2TaF7", "space_group": "Pmmn", "share_of_atoms": 0.833, "formation_energy_eV_per_atom": -3.463, "structure_is_from": "the Materials Project"}, {"formula": "RbF", "space_group": "Fm-3m", "share_of_atoms": 0.167, "formation_energy_eV_per_atom": -2.87, "structure_is_from": "the Materials Project"}], "energy_above_that_mixture_meV_per_atom": -17}, "structure": {"cell": {"a": 8.55, "c": 6.547}, "sites": [["Rb", "6c", 0.1564, 0.8436, 0], ["Ta", "2b", "1/3", "2/3", 0.4957], ["F", "2a", 0, 0, 0.2549], ["F", "2b", "1/3", "2/3", 0.796], ["F", "6c", 0.2057, 0.7943, 0.571], ["F", "6c", 0.4343, 0.5657, 0.2997]], "relaxed_in": "r²SCAN", "before_relaxation": {"source": "a guess, made by putting other elements into another crystal's structure, and relaxing or resizing it with learned potentials", "space_group": "P6_3mc", "cell": {"a": 8.535, "c": 6.539}, "sites": [["Rb", "6c", 0.1567, 0.8433, 0], ["Ta", "2b", "1/3", "2/3", 0.4931], ["F", "2a", 0, 0, 0.2576], ["F", "2b", "1/3", "2/3", 0.7938], ["F", "6c", 0.2054, 0.7946, 0.5695], ["F", "6c", 0.4344, 0.5656, 0.2972]]}}, "notes_on_the_results": {"notes": ["Learned potentials relaxed some other structures of this formula and put them higher, and DFT didn't calculate them, so one may still be lower. The nearest is in space group C2/c, and is estimated to lie about 10 meV per atom higher.", "The relaxed crystal is itself among the listed phases, one built by analogy with a form of K₃TaF₈.", "No moments survive from a start with parallel spins.", "The band gap is direct, at Γ. The conduction bands are as low at a point near k = (0, 0, 0.29), to within 0.01 eV. Here k is in the reciprocal axes of the conventional cell."]}, "run_times": {"relaxation_and_ground_state": ["The learned potential PET-MAD, first guess at the structure, which DFT may not use (24 atoms): 11 s on 4 vCPUs (AMD EPYC).", "r²SCAN single point, 3 runs (24 atoms): from 20 s (3×3×3 k-mesh) to 43 s (150 k-points) on 4 vCPUs (Intel Xeon), summing to 99 s.", "r²SCAN relaxation (24 atoms, 36 k-points, 5 steps): 15 s on 16 vCPUs (Intel Xeon).", "r²SCAN single point with band energies (24 atoms, 36 k-points, bands at 45 k-points): 19 s on 16 vCPUs (Intel Xeon).", "r²SCAN single point with band energies (24 atoms, 36 k-points, bands at 9 k-points): 46 s on 4 vCPUs (Intel Xeon).", "r²SCAN+SOC single point with band energies (24 atoms, 3×3×3 k-mesh, bands at 10 k-points): 23 s on 16 vCPUs (Intel Xeon).", "Together these used 26 vCPU-minutes."]}}